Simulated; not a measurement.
{"formula": "KNa2AlH6", "space_group": "R3", "property": "band gap", "method": {"name": "HSE06, without phonons or spin–orbit coupling, but for the values that name the coupling", "program": "dft", "known_error": "In our tests on 150 semiconductors to which it gave 1 to 4 eV, HSE06 missed the measured gap by 0.3 eV on average, and was up to about 1 eV too narrow in ionic ones."}, "notes": ["HSE06's band edges were sought on its k-mesh, at points where the ground state's bands lie at or near their edges, and where its own levels pointed to a narrower gap. So a place that symmetry doesn't fix is usually taken from those bands, and is only rough.", "Coordinates of k are in the reciprocal axes of the conventional cell."], "caution": "The crystal's structure or ground state is in some doubt; see the notes after the results.", "values": {"band_gap_eV": 3.85, "gap_type": "indirect", "valence_top_at": "near k = (0.02, −0.01, 1.35)", "conduction_bottom_at": "Γ", "least_direct_gap_eV": 4.31, "least_direct_gap_at": "Γ", "band_gap_with_spin_orbit_eV": 3.85}, "structure": {"cell": {"a": 5.567, "c": 15.052}, "sites": [["K", "3a", 0, 0, 0], ["Na", "3a", 0, 0, 0.2285], ["Na", "3a", 0, 0, 0.7512], ["Al", "3a", 0, 0, 0.5518], ["H", "9b", 0.0212, 0.2798, 0.4884], ["H", "9b", 0.121, 0.7254, 0.2914]], "relaxed_in": "r²SCAN", "starting_structure": "a calculated one from the Alexandria database"}, "ground_state": {"method": "r²SCAN", "program": "dft", "energy_above_hull_meV_per_atom": 61, "band_gap_eV": 3.34, "magnetic_order": "none"}, "notes_on_the_results": {"notes": ["Spin–orbit coupling doesn't change the gap in r²SCAN on this structure, and so is taken not to change HSE06's.", "The remaining notes are on the crystal's structure and ground state.", "Another structure of this formula, one from the Materials Project in space group P2_1, lies 44 meV per atom below the crystal."]}, "run_times": {"this_property": ["HSE06 single point with band energies (10 atoms, 50 k-points, bands at 3 k-points): 9 s on 16 vCPUs (Intel Xeon).", "r²SCAN+SOC single point with band energies (10 atoms, 4×4×4 k-mesh, with a search for the band edges over many further k-points): 6 s on 16 vCPUs (Intel Xeon).", "Together these used 4.0 vCPU-minutes.", "Of these, the runs added for a study of the band edges with spin–orbit coupling (methods run: r²SCAN+SOC) used 96 vCPU-seconds.", "A calculation may also rest on runs that weren't added for it."]}}